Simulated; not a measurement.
{"formula": "TbPd2Si2", "space_group": "I4/mmm", "property": "optical response and colour of a metal", "method": {"name": "r²SCAN", "program": "our DFT code", "known_error": "In our tests on 21 metals, its reflectance near 633 nm missed the measured one by 4 percentage points in the median, but by 19 to 28 in copper, TiN and AuAl₂, and in an earlier test by 38 in VN."}, "notes": ["The spectrum is that of independent particles, without local fields or spin–orbit coupling. The free electrons' damping isn't calculated, but taken as 0.1 eV. The transitions between bands are smeared by 0.1 eV, and their lifetimes, which would smooth peaks and dips, are left out.", "A reflectance is a flat surface's at normal incidence, and the colour is that of its mirror reflection in daylight. They and ε are means over polarisations. The film is free-standing and has that mean ε, and the sunlight is AM1.5G. The sphere is far smaller than the wavelength, and a value for a range is a mean over photon energy.", "The lowest plasmon is taken as the first energy at which ε₁ rises through zero with an ε₂ under 2, or under 5 if that zero is sharp. The strongest peak of energy loss can lie far higher. Over 8 eV ε₁ often grazes zero, so the plasmon can be many eV wide, and another zero could have counted. Its energy hasn't been tested against measurement."], "values": {"unscreened_plasma_energy_of_free_electrons_eV": 5.6, "least_unscreened_plasma_energy_over_polarisations_eV": 4.78, "polarisation_of_plasmon_and_onset": "along c", "lowest_plasmon_eV": 15.24, "interband_onset_eV": null, "reflectance_percent": {"450 nm": 41, "550 nm": 51, "633 nm": 59, "650 nm": 59}, "permittivity_at_633_nm": {"ε1": -5.4, "ε2": 12}, "interband_ε2": {"0.5 eV": 35, "0.75 eV": 37, "1 eV": 30, "1.25 eV": 19, "1.5 eV": 13, "2 eV": 11, "3 eV": 7.5, "5 eV": 6.7}, "plasmonic_quality_−ε1/ε2_at_633_nm": 0.47, "colour_CIELAB": {"L*": 77, "a*": 2, "b*": 12, "C*": 13}, "sunlight_absorbed_by_an_opaque_piece_percent": 39, "daylight_through_a_10_nm_film_percent": 43, "width_of_hyperbolic_range_eV": 0.0, "absorption_of_a_small_sphere_in_water_um2_per_um3": {"400 to 700 nm": 27, "700 to 1350 nm": 5.9}, "mean_interband_ε2_from_800_to_2500_nm": 27}, "structure": {"cell": {"a": 4.141, "c": 9.904}, "sites": [["Tb", "2a", 0, 0, 0], ["Pd", "4d", 0, 0.5, 0.25], ["Si", "4e", 0, 0, 0.3827]], "relaxed_in": "r²SCAN", "starting_structure": "a measured one from the Crystallography Open Database"}, "ground_state": {"method": "r²SCAN", "program": "our DFT code", "energy_above_hull_meV_per_atom": 0, "magnetic_order_without_4f_moments": "none"}, "notes_on_the_results": {"notes": ["Our DFT code found the electrons' ground state again for the spectrum, with its own PAW datasets, at the structure that an earlier build had relaxed. The spectrum's ε₁ includes, at each photon energy, the part from the empty bands above those that are summed, and from the atoms' cores where their datasets allow that.", "The free electrons' plasma energy is 5.60 eV (4.8 across c and 7.0 along c). The plasmon is given for light polarised along c, where the crystal conducts best. That polarisation's ε₁ first rises through zero at 2.95 eV, but with an ε₂ of 4.1 that is too damped to count as a plasmon. With such a loss a zero counts only if its width is under a fifth of its energy, and this one's width is 1.04 eV. The lowest zero that is sharp, or has little loss, is the plasmon at 15.24 eV.", "Up to 8 eV, the mean ε₂ of the transitions between bands has a local peak of 8.4 at 5.8 eV. For light polarised along c, the ε₂ of the transitions between bands is already over 1 at 0.3 eV, the lowest energy that is looked at, so no onset is given. A clear window, in which it stays under 1 just above the plasmon, is looked for only where the plasmon lies under 5 eV.", "At 633 nm, by axis, ε is −2.6 + 13i across c and −11 + 7.9i along c. Depending on the polarisation, it reflects 52% across c and 73% along c, a contrast of 22 points by the unrounded values.", "Between 0.5 and 5 eV, a small sphere of it in water absorbs with its most prominent peak at 2.72 eV, where its cross-section for each volume is 36 μm² per μm³ and ε is −2.0 + 4.1i for the polarisation that absorbs most. By 5 eV that cross-section has risen further, to 54. The sphere's plasmon needs ε₁ near −3.5 and a small ε₂.", "From 2.29 eV to 2.94 eV, ε₁ is negative for one polarisation and positive for another, and that is the widest of several such stretches. But to count as hyperbolic it has to be larger in size than ε₂ in both, and no such range is 0.05 eV wide. Within that stretch it comes nearest at 2.52 eV, where ε is 2.5 + 10i across c and −4.1 + 4.1i along c.", "The 4f electrons of Tb are held in the core, so their absorption is missing.", "ε₁ only grazes zero at the plasmon of 15.24 eV, so a small change in ε₁ would remove that crossing. At energies just above the plasmon it stays under 0.03, and it turns negative again at 15.55 eV. Its widest positive stretch after that is from 16.05 eV to the spectrum's end, at 24.00 eV.", "The remaining notes are on the crystal's structure and ground state.", "Tb is calculated as trivalent, with its 4f electrons held in the core, so their moment and levels are left out. For the structure and ground state, its PAW file is pslibrary's, regenerated with an added f projector that was set by agreement with VASP."]}, "run_times": {"this_property": ["Our DFT code, r²SCAN single point with independent-particle optics (5 atoms, 864 k-points, 42 empty bands, k·p interpolation between the k-points): 35 s on 16 vCPUs (Intel Xeon)."]}}